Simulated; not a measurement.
{"formula": "Rb4SiO4", "space_group": "C2/c", "property": "relaxed structure and formation energy", "method": {"name": "r²SCAN", "program": "dft", "known_error": "On oxides and halides in our tests, it missed measured formation enthalpies by 0.07 eV per atom and volumes by 1% on average. Its competing phases and elements may have used any of our builds. Put on one zero, their energies agreed within 0.13 meV per atom in nine of ten, but about one magnetic run in fifty ended in another state."}, "notes": ["A learned potential took the relaxation's first steps, and DFT finished it. No distortion of lower symmetry was looked for, except any that an order of spins or orbitals brings, so the crystal may be unstable against one.", "The hull is built from a list of measured and predicted phases of these elements, in the same method. Most of those were relaxed by a learned potential and then loosely by DFT, which in a few left the potential's cell as it was.", "A label such as Rb1 counts that element's sites, in the structure's order.", "The formation energy is relative to bcc Rb, diamond Si and O₂ molecules.", "The gap in r²SCAN is typically 20 to 30% too narrow, by our tests."], "structure": {"cell": {"a": 6.74, "b": 12.029, "c": 9.265, "beta": 106.03}, "sites": [["Rb", "8f", 0.1271, 0.1119, 0.4501], ["Rb", "8f", 0.2041, 0.3615, 0.1358], ["Si", "4e", 0, 0.6338, 0.25], ["O", "8f", 0.0597, 0.2832, 0.6254], ["O", "8f", 0.2014, 0.4445, 0.8326]], "relaxed_in": "r²SCAN", "before_relaxation": {"source": "a calculated one from the Alexandria database", "space_group": "C2/c", "cell": {"a": 6.827, "b": 12.257, "c": 9.413, "beta": 106.6}, "sites": [["Rb", "8f", 0.1285, 0.1134, 0.4514], ["Rb", "8f", 0.2067, 0.3617, 0.1339], ["Si", "4e", 0, 0.6336, 0.25], ["O", "8f", 0.0602, 0.2842, 0.6262], ["O", "8f", 0.2015, 0.4448, 0.833]]}}, "values": {"formation_energy_eV_per_atom": -2.147, "energy_above_hull_meV_per_atom": 0, "cohesive_energy_eV_per_atom": 4.26, "band_gap_eV": 3.23, "gap_is_direct": false, "least_direct_gap_eV": 3.29, "density_g_per_cm3": 3.99, "volume_Å3_per_atom": 20.05, "magnetic_order": "none", "dimensions_of_bonding": 3, "is_polar": false, "nearest_neighbours_Å": {"Si–O": 1.66, "Rb–O": 2.71}, "neighbours": {"Rb1": "5 O (4 at 2.71 to 2.86 and 1 at 3.21 Å)", "Rb2": "7 O (5 at 2.74 to 2.99 and 2 at 3.67 to 3.73 Å), 2 Si at 3.38 and 3.46 Å and 1 Rb at 3.39 Å [1 more O at 4.38 Å]", "Si": "4 O at 1.66 Å [SiO₄ tetrahedron]", "O1": "1 Si at 1.66 Å and 5 Rb at 2.71 to 2.99 Å", "O2": "1 Si at 1.66 Å and 7 Rb (5 at 2.86 to 3.21 and 2 at 3.67 to 3.73 Å)"}, "lowest_mixture_of_other_formulas": [{"formula": "Rb6Si2O7", "space_group": "P2_1/c", "share_of_atoms": 0.833, "formation_energy_eV_per_atom": -2.319, "structure_is_from": "the Materials Project"}, {"formula": "Rb2O", "space_group": "Fm-3m", "share_of_atoms": 0.167, "formation_energy_eV_per_atom": -1.059, "structure_is_from": "the Materials Project"}], "energy_above_that_mixture_meV_per_atom": -38}, "notes_on_the_results": {"notes": ["Another structure of this formula, one from the Materials Project in space group P2_1/c, lies 2 meV per atom below the crystal, which counts as a tie, and has nearly the same volume.", "No moments survive from a start with parallel spins.", "The band gap is indirect, from a point near k = (0.48, 0.09, 0.18) to Γ. The least direct gap lies at Γ. Here k is in the reciprocal axes of the conventional cell."]}, "run_times": {"relaxation_and_ground_state": ["The learned potential PET-MAD, first guess at the structure, which DFT may not use (18 atoms): 11 s on 4 vCPUs (Intel Xeon).", "r²SCAN single point (18 atoms, 24 k-points, spin-polarised): 16 s on 4 vCPUs (AMD EPYC).", "r²SCAN single point (18 atoms, 120 k-points): 10 s on 16 vCPUs (AMD EPYC).", "r²SCAN relaxation (18 atoms, 24 k-points, 5 steps): 9 s on 16 vCPUs (AMD EPYC).", "r²SCAN single point with band energies (18 atoms, 24 k-points, bands at 77 k-points): 10 s on 16 vCPUs (AMD EPYC).", "r²SCAN single point with band energies (18 atoms, 24 k-points, bands at 22 k-points): 8 s on 4 vCPUs (AMD EPYC).", "Together these used 10 vCPU-minutes."]}}